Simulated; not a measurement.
{"property": "adsorption energy", "adsorbate": "acetone", "adsorbate_name": "acetone", "adsorbate_formula": "C3H6O", "surface": "bare Rh(111)", "series": ["Adsorption of acetone on the close-packed faces of bare metals, changing the metal"], "definition": "The energy of the slab with one adsorbate, less those of the relaxed clean slab and the free adsorbate, so that a negative one means binding. It has no zero-point, thermal or spin–orbit term.", "method": "Plane-wave PAW DFT, with a dipole correction and Gaussian smearing of 0.2 eV, extrapolated to none. r²SCAN+rVV10 relaxed the slabs at a cutoff of 570 eV with a shifted 2×2 mesh, and their energies are single points with a Γ-centred 3×3 mesh. rev-vdW-DF2 and vdW-DF2 each relaxed the lowest structure and its references again, with no search of its own (so a looser form may be lower in it) and with the slab scaled to its own lattice, at 510 eV (570 for vdW-DF2). The free adsorbate is in a box, at Γ with 0.01 eV of smearing, relaxed from a conformer that the learned potential OrbMol chose. The DFT code's cutoffs are the middle of a smooth edge, and its single points have its search for lower electronic states. The slab's runs have no spin, though r²SCAN+rVV10 would lower the clean one's free energy at this smearing by 0.10 eV by making it magnetic, which is probably an artefact.", "slab": "The slab was cut from the bulk crystal, with 4 atomic layers. The lowest 2 are held at the bulk's places. Its cell has 64 Rh, and one adsorbate on one side, which is 1.01 per nm².", "search": "The learned potential PET-MAD with D3 and another learned potential proposed poses from 240 starts and 48 further moves. DFT took a few steps in 10 trials, and went on to relax 3. The search was for the whole molecule, and didn't look for its reactions, whose products may lie much lower. Starts were put in contact, so a barrier may lie between the gas and a structure here.", "known_errors": "Against 16 measured energies of NH₃ and small organic molecules on Cu, Ag, Au and Pt, r²SCAN+rVV10 failed our check. It missed them by 0.22 eV on average (31% of their mean), always binding too strongly, and changes between like cases by 0.22 eV (42%). The other methods' errors in the energies were 11% in rev-vdW-DF2, 34% in vdW-DF2 and 55% in RPBE (4 cases). Against the RPA on its own structures, on Cu, Ru, Mo and TiN, r²SCAN+rVV10 bound molecules more strongly by 0.42 eV on average (44%, in 38 cases), and atoms and radicals by 0.45 eV (12%, in 17). rev-vdW-DF2 did so by 21% and 13%. In 70 random cases, two searches that were at least as thorough as this one differed by over 0.05 eV in five (by up to 1.2 eV, or about 50%), and in a sixth only one of them found a minimum with the molecule whole. So a lower structure is missed in a few per cent or more. In 25 cases, 1.3 to 2 times the area moved the energy by 0.02 eV on average (1%), and 0.19 at most. On ten metallic faces two more held layers moved CO's and O's energies by 0.06 eV on average (2%), and by 0.13 at most.", "adsorption_energy_eV": {"r²SCAN+rVV10": -1.19, "rev-vdW-DF2": -0.92, "vdW-DF2": -0.28}, "agreement": "The 3 functionals agree on the sign. They span 0.91 eV, or 76% of r²SCAN+rVV10's value.", "log10_of_the_desorption_rate_per_s": {"about": "Only an estimate, which takes the binding energy for the barrier. Its prefactor of 1e16 per second is assumed, and could be off by two or three powers of ten. Each 0.1 eV of error in the energy is about another, and r²SCAN+rVV10 mostly binds too strongly, so the true rate is probably higher, and may lie outside the range. A reaction may come first.", "150 °C": {"r²SCAN+rVV10": 2, "range_over_the_functionals": [2, 13]}, "300 °C": {"r²SCAN+rVV10": 6, "range_over_the_functionals": [6, 14]}}, "in_r²SCAN+rVV10": {"geometry": {"about": "A bond here is a distance within 0.4 Å of the sum of two covalent radii, or 0.3 Å with H.", "binding": "1 of its C is bonded to 1 Rh of the surface; its O is bonded to 2 Rh of the surface.", "bonds_to_the_surface": {"adsorbate C (which had bonds to 2 C and 1 O) to surface Rh": {"ang": [2.09], "bond_index_ICOBI": [0.59]}, "adsorbate O (which had bonds to 1 C) to surface Rh": {"ang": [2.14, 2.14], "bond_index_ICOBI": [0.31, 0.31]}}, "height_of_its_lowest_O_over_the_outermost_Rh_ang": 1.69, "its_most_changed_bonds_free_and_adsorbed_ang": {"C–O": [[1.21, 1.39]], "C–H": [[1.087, 1.1], [1.087, 1.1], [1.092, 1.098], [1.093, 1.098]]}, "angles_free_and_adsorbed_deg": {"at its bonded C": [[116.2, 121.9, 121.9], [112.0, 112.0, 112.1]]}, "largest_move_in_the_slab_but_for_H_ang": {"Rh": 0.1}, "shortest_distance_to_its_periodic_images_ang": 6.38}, "parts_of_the_energy_eV": {"straining_the_slab": 0.12, "straining_the_adsorbate": 1.88, "between_its_periodic_images_without_the_slab": 0.0, "joining_the_two_in_those_shapes": -3.19}, "rVV10's_term_within_the_whole_eV": -0.48, "bader_charges_e": {"net_on_the_adsorbate's_atoms": -0.43, "at_its_closest_bonds_before_and_after": {"adsorbate C (which had bonds to 2 C and 1 O)": [1.08, 0.48], "adsorbate O (which had bonds to 1 C)": [-1.19, -1.0], "surface Rh": [-0.06, 0.06]}}, "dipole_of_the_free_adsorbate_debye": 3.07, "work_function_clean_and_covered_eV": [5.23, 4.66], "d_band_centre_of_the_clean_site_from_the_fermi_level_eV": {"Rh": -1.91}, "other_relaxed_structures": [{"binding": "Its O is bonded to 1 Rh of the surface.", "closest_bonds": ["adsorbate O (which had bonds to 1 C) to surface Rh, 2.11 Å"], "energy_from_the_same_zero_eV": -0.96}], "structure": {"about": "In Å, from the slab's nearest atom, with z along the outward normal.", "cell_ang": [[10.714, 0.0, 0.0], [-5.357, 9.279, 0.0], [0.0, 0.0, 27.0]], "adsorbate": ["C 0.33 -1.25 2.71", "C -0.64 -0.36 1.95", "C -0.94 0.92 2.70", "O -1.81 -1.04 1.61", "H 1.27 -0.73 2.87", "H -0.10 -1.52 3.68", "H 0.53 -2.19 2.17", "H -1.39 0.68 3.67", "H -1.66 1.56 2.16", "H -0.02 1.49 2.87"], "nearest_atoms_of_the_slab": ["Rh 0.00 0.00 0.00", "Rh -2.74 -0.04 -0.03", "Rh -1.41 -2.35 -0.04", "Rh -1.38 2.32 -0.10", "Rh 1.32 -2.35 -0.09", "Rh -4.10 -2.36 -0.11", "Rh 2.65 -0.01 -0.10", "Rh 1.31 2.30 -0.10", "Rh -4.06 2.30 -0.09", "Rh -0.04 -4.66 -0.09"]}}, "as_the_other_functionals_relaxed_it": {"rev-vdW-DF2": {"lattice_longer_by_percent": 0.6, "bond_from_its_C_to_Rh_ang": 2.11}, "vdW-DF2": {"lattice_longer_by_percent": 4.3, "bond_from_its_C_to_Rh_ang": 2.2}}, "orbital_levels_from_the_vacuum_eV": {"about": "An empty level within 1.2 eV of the vacuum is left out.", "r²SCAN+rVV10": {"free_adsorbate": {"highest_filled": -5.9, "lowest_empty": -1.28}}}, "runs_below": "They are those on the slab with its adsorbate, and any that ran out of memory. The references' had like inputs, and are left out with their warnings. The first steps were stopped after six on purpose, which the DFT code can call a failure.", "run_times": ["relaxations with a learned potential, and not DFT (74 atoms): 25 s on one shared H100.", "search for poses with the learned potential PET-MAD-S 1.6.0 and D3 (74 atoms): 838 s on 16 vCPUs (AMD EPYC).", "r²SCAN+rVV10 first steps from several poses in the DFT code, 3 runs (74 atoms): 441 to 3,210 s each on 8 vCPUs (AMD EPYC, Intel Xeon).", "r²SCAN+rVV10 relaxation, 2 runs (74 atoms): 180 to 1,296 s each on 8 vCPUs (AMD EPYC, Intel Xeon).", "r²SCAN+rVV10 single point, 2 runs (74 atoms): 656 to 1,012 s each on 8 vCPUs (Intel Xeon).", "rev-vdW-DF2 relaxation (74 atoms): 326 s on 8 vCPUs (Intel Xeon).", "rev-vdW-DF2 single point (74 atoms): 126 s on 8 vCPUs (AMD EPYC).", "vdW-DF2 relaxation (74 atoms): 454 s on 8 vCPUs (Intel Xeon).", "vdW-DF2 single point (74 atoms): 104 s on 8 vCPUs (AMD EPYC)."]}